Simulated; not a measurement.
{"subject": "Segregation of Ge in place of Cu to the (211) twin boundary of CuAl2 (θ phase)", "series": ["Guests in place of Cu at the (211) twin boundary of CuAl2 (θ phase), in which the guest changes", "Ge in place of Cu at the grain boundaries of CuAl2 (θ phase), in which the boundary changes"], "method": "Plane-wave PAW r²SCAN, at a cutoff of 450 eV, with no spin–orbit coupling, zero-point energy or entropy. The periodic cell has 144 sites and one guest for every 0.74 nm² of the boundary, 8.4 Å from its images. Its size is fixed, and its second boundary, whose atoms are held, is 14.1 Å away. The learned potential PET-MAD proposed forms at the boundary from 43 starts. r²SCAN relaxed 6 of those forms, mostly the likeliest to be lowest. The perfect crystal, in a cell of 96 sites, was searched likewise. Throughout, the perfect crystal included, the guest replaces one Cu atom. It may prefer another sort of site, which isn't compared here. A guest beside a vacancy wasn't tried, and a large one may lie lower there. Relaxations ran to 0.015 eV/Å, looser than the program's default, on 5 k-points with a Gaussian smearing of 0.25 eV. Each energy is a single point on 27 k-points, at a smearing of 0.15 eV, with a search for lower electronic states, extrapolated to no smearing. In those the program solves a few k-points and interpolates to the rest, which isn't its default, and the search's trials take a coarser mesh. The other cells' meshes are about as dense. The other methods are such single points on r²SCAN's lowest structures, scaled to their own volume of CuAl2: PBEsol (360 eV, lengths × 1.0011) and RPBE (360 eV, lengths × 1.0199). Neighbours are an element's atoms up to 1.25 times as far as its nearest. A Bader charge is left out where the program warned that the basins are ill-defined. A segregation energy is a form's energy less that of the guest's lowest form in the perfect crystal, so a negative one means that the boundary binds it. Whether the guest would dissolve or precipitate isn't tested.", "known_errors": "In our tests on 6 cases in conducting compounds, twice the area moved the lowest segregation energy by 0.03 eV on average (3% of the mean size, and at most 0.05 eV), and the change in the work of separation by 0.02 eV on average (2% of the mean size, and at most 0.03 eV). Harder searches on other potentials found a form over 0.05 eV lower, in the bulk or at the boundary, in 1 of 20 random cases, and on the faces in 1 of 20. The wider cells were of NiAl, RuAl and TiN, the searches were in those, ZrN and TaN, and neither had a silicide or an antisite.", "lab_check": "Too few measurements could be compared to pass or fail our segregation energies in conducting compounds. Against the only one, a loosely measured free energy in NiAl, r²SCAN bound the guest too strongly, by 438% of the measured size.", "clean_boundary": {"method": "r²SCAN", "crystal": "θ phase", "disorientation_deg": 68.16, "energy_J_m2": 0.283, "excess_volume_A": -0.0, "work_of_separation_J_m2": 2.2, "roomiest_hole_radius_A": 2.11, "roomiest_hole_radius_in_the_bulk_A": 1.85, "repeat_in_coincidence_cells": 1, "found_by": "A search of 873 trials on interatomic potentials, ranked by the learned PET-MAD, varied the grains' slide, the boundary's number of atoms and its repeat, at the crystal's composition. r²SCAN relaxed the lowest candidates, and this is the lowest of those that ended soundly, or the simplest that ties with it."}, "in_the_perfect_crystal": [{"form": "in place of Cu", "r²SCAN": {"site_without_the_guest": {"neighbours": "2 Cu at a mean 2.40 Å and 8 Al at a mean 2.56 Å", "Voronoi_volume_A3": 12.1}, "guest_to_neighbours_A": {"Cu": [2.39, 2.39], "Al": [2.68, 2.68, 2.68, 2.68, 2.68, 2.68, 2.68, 2.69]}, "guest_Voronoi_volume_A3": 13.6, "largest_move_of_the_host_A": 0.13, "guest_Bader_charge_e": -1.93}}], "at_the_boundary": [{"form": "in place of Cu, 0.7 Å from the plane", "such_places_per_nm2": 2.71, "r²SCAN": {"site_without_the_guest": {"neighbours": "3 Cu at a mean 2.42 Å and 8 Al at a mean 2.67 Å", "Voronoi_volume_A3": 12.7}, "guest_to_neighbours_A": {"Cu": [2.37, 2.43, 2.46], "Al": [2.63, 2.68, 2.69, 2.71, 2.72, 2.86, 2.98, 3.2]}, "guest_Voronoi_volume_A3": 14.0, "largest_move_of_the_host_A": 0.2, "guest_Bader_charge_e": -1.41, "segregation_energy_eV": -0.19}}, {"form": "in place of Cu, 0.5 Å from the plane", "such_places_per_nm2": 2.71, "r²SCAN": {"site_without_the_guest": {"neighbours": "2 Cu at a mean 2.49 Å and 8 Al at a mean 2.55 Å", "Voronoi_volume_A3": 12.4}, "guest_to_neighbours_A": {"Cu": [2.47, 2.54], "Al": [2.58, 2.61, 2.62, 2.64, 2.7, 2.7, 2.71, 3.15]}, "guest_Voronoi_volume_A3": 14.4, "largest_move_of_the_host_A": 0.35, "guest_Bader_charge_e": -1.87, "segregation_energy_eV": -0.1}}, {"form": "in place of Cu, 1.7 Å from the plane (the tightest site)", "such_places_per_nm2": 2.71, "r²SCAN": {"site_without_the_guest": {"neighbours": "3 Cu at a mean 2.48 Å and 7 Al at a mean 2.52 Å", "Voronoi_volume_A3": 11.9}, "guest_to_neighbours_A": {"Cu": [2.43, 2.46, 2.53], "Al": [2.6, 2.61, 2.63, 2.64, 2.67, 2.7, 2.84]}, "guest_Voronoi_volume_A3": 13.5, "largest_move_of_the_host_A": 0.24, "segregation_energy_eV": 0.05}}, {"form": "in place of Cu, 1.8 Å from the plane (the roomiest site)", "such_places_per_nm2": 2.71, "r²SCAN": {"site_without_the_guest": {"neighbours": "2 Cu at a mean 2.42 Å and 8 Al at a mean 2.58 Å", "Voronoi_volume_A3": 12.7}, "guest_to_neighbours_A": {"Cu": [2.36, 2.47], "Al": [2.63, 2.64, 2.64, 2.68, 2.69, 2.72, 2.72, 2.87]}, "guest_Voronoi_volume_A3": 14.1, "largest_move_of_the_host_A": 0.26, "guest_Bader_charge_e": -1.78, "segregation_energy_eV": 0.09}}, {"form": "in place of Cu, 2.8 Å from the plane", "such_places_per_nm2": 2.71, "r²SCAN": {"site_without_the_guest": {"neighbours": "2 Cu at a mean 2.40 Å and 8 Al at a mean 2.55 Å", "Voronoi_volume_A3": 12.0}, "guest_to_neighbours_A": {"Cu": [2.35, 2.4], "Al": [2.58, 2.63, 2.68, 2.68, 2.68, 2.69, 2.71, 2.79]}, "guest_Voronoi_volume_A3": 13.5, "largest_move_of_the_host_A": 0.18, "guest_Bader_charge_e": -1.94, "segregation_energy_eV": 0.33}}, {"form": "in place of Cu, 3.1 Å from the plane", "such_places_per_nm2": 2.71, "r²SCAN": {"site_without_the_guest": {"neighbours": "2 Cu at a mean 2.44 Å and 8 Al at a mean 2.53 Å", "Voronoi_volume_A3": 11.9}, "guest_to_neighbours_A": {"Cu": [2.4, 2.45], "Al": [2.58, 2.63, 2.64, 2.66, 2.66, 2.68, 2.68, 2.77]}, "guest_Voronoi_volume_A3": 13.5, "largest_move_of_the_host_A": 0.19, "segregation_energy_eV": 0.42}}], "lowest_form": {"segregation_energy_eV": {"r²SCAN": -0.19, "PBEsol": -0.21, "RPBE": -0.18}, "agreement": "The methods agree on the sign. In r²SCAN, PBEsol and RPBE the boundary binds the guest. They span 0.03 eV, or 14% of the largest."}, "cohesion": {"method": "The cell is parted at the weakest cut that was found for the clean boundary (others may be as weak) by 13 Å of vacuum, with a dipole correction, and relaxed. The change in the work of separation is the guest's energy on the faces less that in its lowest form at the boundary (Rice and Wang's measure), so a positive one strengthens it and a negative one embrittles it. This is ideal brittle parting, with no plasticity, and it matters only as far as the guest gathers there. r²SCAN relaxed 3 of the potential's forms on the faces.", "lab_check": "Too few measurements could be compared to pass or fail our changes to cohesion in conducting compounds. r²SCAN had the right sign for 0 of 2 guests that mechanical tests find to strengthen NiAl's boundaries, or for 2 of 2 with the guest left where the cut finds it. No other compound was checked.", "with_the_guest_in_its_lowest_form_on_or_just_under_either_face": {"form": "in place of Cu, 0.5 Å beyond the outermost plane of a face that ends in Al and Cu", "r²SCAN": {"site_without_the_guest": {"neighbours": "5 Al at a mean 2.48 Å and 1 Cu at a mean 2.40 Å"}, "guest_off_that_site_A": 0.51, "guest_to_neighbours_A": {"Cu": [2.55], "Al": [2.62, 2.64, 2.68, 2.75, 2.87]}, "largest_move_of_the_host_A": 0.11, "guest_Bader_charge_e": -1.3, "change_in_work_function_eV": 0.08, "segregation_energy_eV": -1.55}, "change_in_work_of_separation_eV_per_guest": {"r²SCAN": -1.36, "PBEsol": -1.17, "RPBE": -1.12}, "at_this_coverage": {"r²SCAN": {"J_m2": -0.3, "percent_of_the_clean_work": -13.4}}, "agreement": "The methods agree on the sign. In r²SCAN, PBEsol and RPBE it lowers the work of separation of the boundary. They span 0.24 eV, or 18% of the largest."}, "with_the_guest_left_where_that_cut_finds_it": "the same form"}, "structure": {"about": "The lowest form at the boundary, relaxed in r²SCAN, in Å, from the guest outwards. The boundary is normal to z.", "cell": [[6.84, -4.802, 0.0], [1.689, 9.603, 0.0], [0.0, 0.0, 28.107]], "atoms": "Ge 0.00 0.00 0.00; Cu 1.56 -1.36 1.16; Cu -0.07 -0.17 -2.43; Cu -1.62 1.43 -1.18; Al -2.40 0.26 1.02; Al -0.92 -2.38 0.80; Al 0.01 2.58 0.76; Al 2.46 1.00 0.53; Al 0.08 0.15 2.71; Al 2.32 -0.64 -1.54; Al 0.72 2.18 -1.91; Al -2.39 -0.96 -1.89; Al -0.06 -2.74 -1.82; Al 1.50 -3.80 0.60; Al -2.95 2.91 0.32; Cu 1.43 -1.72 -3.52; Al 0.69 -2.55 3.31; Cu -2.30 0.41 3.54; Al -3.80 -1.88 0.27; Al -1.48 2.73 2.94; Al -1.57 1.35 -3.75; Al 3.02 -0.42 3.01; Cu -2.43 -3.34 -1.19; Al 1.57 2.27 3.30; Al -2.34 -2.06 2.98; Cu 2.41 3.42 1.11; Al -1.50 3.90 -1.75; Al 1.43 0.76 -4.23; Al 3.77 1.59 -2.12; Al -0.91 -1.32 -4.52; Cu -0.80 -4.74 -0.04; Cu 3.01 -2.92 2.37; Al 2.88 -3.33 -2.09; Cu 3.88 1.88 2.34; Cu -0.81 -1.06 4.74; Cu 2.27 3.10 -3.57; Cu 0.73 4.65 -2.50; Al -1.44 5.09 0.98; Al -0.79 -4.70 2.56; Al 1.54 -0.21 5.25; Al -0.81 1.42 5.36; Al -2.42 -3.41 -3.77; Al -0.09 3.46 -4.52; Al -3.92 -0.84 -4.10; Al 1.29 -5.45 -1.46; Al 0.59 -4.02 -4.25; Cu 0.05 3.75 4.69; Cu 3.77 1.63 -4.69; Cu 2.94 -3.16 -4.68; Cu -2.41 0.19 -5.89; Al 2.17 -5.24 3.01; Al -3.03 3.96 -4.05; Cu 0.70 -2.53 5.87; Al 3.04 -2.86 4.92; Cu -1.46 5.20 3.52; Al 1.43 -1.64 -6.09; Cu 1.54 2.28 5.86; Al -0.08 1.03 -6.43; Al -3.16 -0.75 5.66; Al -1.65 -3.39 5.35; Al 3.89 1.93 4.90; Cu -0.91 -1.29 -7.06; Al 2.29 3.17 -6.11; Al 0.70 -5.00 5.23; Al -2.30 4.06 5.65; Al -0.79 -0.98 7.27; Al -2.42 2.65 -6.50; Al 2.92 0.49 -6.82; Al -0.92 -3.76 -6.44; Al -3.26 -2.15 -6.50; Cu 3.04 0.80 7.03; Cu -1.58 4.99 -5.88; Cu -0.07 3.51 -7.05; Al -2.30 1.65 7.59; Al 0.70 1.15 7.99; Al 2.21 -1.53 7.65; Al 0.05 3.82 7.25; Al 2.08 -4.30 -6.82; Cu 2.20 -4.00 7.03; Cu 1.43 2.03 -8.22; Cu 0.59 -2.76 -8.22; Al -2.40 0.25 -8.43; Al -3.14 -3.15 7.59; Al -0.15 -3.66 8.00; Cu -3.14 -0.68 8.20; Al 0.59 -0.29 -8.85; Al 2.94 -1.91 -8.73; Cu -2.29 4.12 8.19; Al -0.91 2.37 -9.17; Al -1.75 -2.44 -9.17; Cu -1.65 -2.12 9.40; Cu -0.80 2.68 9.40; Cu 2.93 0.56 -9.38; Al 0.69 -1.24 9.84; Al -1.56 5.05 -8.43; Al 1.37 -6.33 7.64; Al 3.05 0.85 9.56; Al -1.68 0.36 10.05; Al -0.25 -5.09 -8.84; Cu 2.08 -4.25 -9.38; Al 1.54 3.56 9.84; Al 2.21 -3.95 9.56; Cu 0.70 1.24 10.54; Al 1.43 2.06 -10.77; Cu -3.25 -0.90 -10.54; Al -0.90 -0.05 -11.07; Cu -0.14 -3.56 10.54; Al 0.58 -2.75 -10.77; Al -3.13 2.95 10.32; Al 2.09 -6.71 -8.73; Al -3.98 -1.85 10.32; Al -0.83 5.16 10.04; Cu -2.40 3.90 -10.54; Al -3.20 1.57 -11.10; Al 2.09 -0.61 -11.51; Cu 2.22 -0.32 11.60; Cu -0.88 2.44 -11.72; Al -0.05 4.75 -11.07; Cu -1.72 -2.36 -11.72; Al -1.62 -1.98 11.98; Al -0.78 2.82 11.98; Al 1.34 -2.57 12.26; Al -0.03 0.17 12.61; Al 2.19 2.23 12.26; Al -3.23 0.42 12.31; Cu 1.38 -5.12 11.60; Al 1.24 -5.41 -11.51; Cu 0.58 0.89 -12.95; Al -2.36 6.37 -11.10; Al -0.87 -4.63 12.61; Al -3.25 -0.78 -13.07; Cu -0.26 -3.91 -12.95; Al -0.22 -1.48 -13.46; Cu -3.12 2.85 12.88; Al -2.38 5.23 12.31; Cu -3.96 -1.95 12.88; Al 3.02 1.77 -13.28; Al 2.17 -3.03 -13.28; Al 0.62 3.33 -13.46; Al -2.41 4.02 -13.07; Al -1.75 1.39 -13.75; Cu 2.10 -0.58 14.05; Al -2.59 -3.41 -13.75; Cu 1.25 -5.38 14.05"}, "run_times": ["relaxations with the learned potential PET-MAD, which propose the guest's sites, 3 runs (96 to 144 atoms): 82 to 142 s each on 16 vCPUs (AMD EPYC, Intel Xeon).", "r²SCAN relaxation, 16 runs (96 to 144 atoms): 84 to 1,252 s each on 8 vCPUs (AMD EPYC, AMD EPYC 9755, Intel Xeon).", "r²SCAN single point, with a search for lower electronic states, in the DFT code, 2 runs (96 atoms): 295 to 375 s each on 8 vCPUs (AMD EPYC).", "PBEsol stresses of the perfect crystal, for its lattice, in the DFT code (6 atoms): 51 s on 16 vCPUs (AMD EPYC).", "PBEsol single point, with a search for lower electronic states, in the DFT code, 2 runs (96 atoms): 158 to 163 s each on 8 vCPUs (AMD EPYC).", "RPBE stresses of the perfect crystal, for its lattice, in the DFT code (6 atoms): 49 s on 16 vCPUs (AMD EPYC).", "RPBE single point, with a search for lower electronic states, in the DFT code, 2 runs (96 atoms): 138 to 165 s each on 8 vCPUs (AMD EPYC, AMD EPYC 9755).", "r²SCAN single point, with a search for lower electronic states, in the DFT code (144 atoms): 36 s on one H100.", "r²SCAN single point, with a search for lower electronic states, in the DFT code, 7 runs (144 atoms): 345 to 1,042 s each on 16 vCPUs (AMD EPYC, AMD EPYC 9755, Intel Xeon, Intel Xeon 6975P-C).", "PBEsol single point, with a search for lower electronic states, in the DFT code, 2 runs (144 atoms): 222 to 470 s each on 16 vCPUs (AMD EPYC, AMD EPYC 9755).", "PBEsol single point, with a search for lower electronic states, in the DFT code (144 atoms): 15 s on one H200.", "RPBE single point, with a search for lower electronic states, in the DFT code, 2 runs (144 atoms): 191 to 791 s each on 16 vCPUs (AMD EPYC, Intel Xeon).", "RPBE single point, with a search for lower electronic states, in the DFT code (144 atoms): 18 s on one H200.", "r²SCAN single point, with a search for lower electronic states, in the DFT code (144 atoms): 44 s on one H200.", "PBEsol single point, with a search for lower electronic states, in the DFT code (144 atoms): 22 s on one H100.", "RPBE single point, with a search for lower electronic states, in the DFT code (144 atoms): 27 s on one H100."]}